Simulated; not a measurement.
{"formula": "YMg2Bi2", "space_group": "P-3m1", "property": "orbital make-up of the electronic states", "method": {"name": "r²SCAN+rVV10, with Löwdin's projections of the states", "program": "our DFT code", "known_error": "In our tests on 61 crystals, our DFT code and VASP agreed within 0.05 eV on a centre and 1 point on a share nine times in ten, but another choice of orbitals often changes a share by 10 to 60% of itself, and typically moves a centre by 0.1 eV, or by 0.3 for an early metal's d and 0.7 for a metal's p."}, "notes": ["Our DFT code projects the states on free atoms' orbitals, made orthogonal by Löwdin's method, and our own script averages over energy, so counts and shares are approximate.", "A shell's centre is the mean energy of the middle 80% of its filled states, over all its element's atoms, and its marks are the means around their 10% and 90% points. Its count includes its share of the bonds, so a formally empty shell has one too.", "Energies are from the Fermi level, and states are counted down to −17 eV. A shell may have gaps between its marks, so its centre is a mean and needn't be a level. Weight in a distant band can pull a mark far out, and the centre too.", "Densities of states are of both spins, and are converged to about 5%, except beside narrow peaks and in dips. Those at the Fermi level are averaged over about 0.1 eV, so beside a steep edge they take in its tail.", "The rest of the states lies in shells that aren't named, such as most elements' outer s, or in no orbital, as between the atoms. Most metals' empty p shells aren't projected on, so their neighbours' counts and shares take in part of that weight.", "The d shell of Y is wide enough to take in part of the neighbours' states, so its weight in the filled states and at the Fermi level can be too high.", "These states are calculated without spin–orbit coupling, which would split Bi 6p."], "values": {"filled_shells": {"Y 4d": {"electrons_per_atom": 2.2, "centre_eV": -2.72, "lower_mark_eV": null, "upper_mark_eV": -0.2}, "Bi 6s": {"electrons_per_atom": 1.7, "centre_eV": -12.13, "lower_mark_eV": -12.5, "upper_mark_eV": -10.6}, "Bi 6p": {"electrons_per_atom": 4.5, "centre_eV": -3.65, "lower_mark_eV": -5.4, "upper_mark_eV": -2.3}}, "states_at_the_fermi_level_per_eV_per_atom": 0.44, "mean_states_per_eV_per_atom_in_ranges_from_the_fermi_level": {"−1.5 to 0 eV": 0.14, "−0.3 to 0 eV": 0.35, "0 to 0.3 eV": 0.5, "0 to 1.5 eV": 0.83}, "shares_at_the_fermi_level_percent": {"Y 4d": 64, "Bi 6p": 7, "Bi 6s": 3, "the rest": 26}, "states_at_the_fermi_level_per_eV_per_atom_of_its_element": {"Y 4d": 1.4, "Bi 6s": 0.03, "Bi 6p": 0.078}}, "structure": {"cell": {"a": 4.748, "c": 7.321}, "sites": [["Y", "1a", 0, 0, 0], ["Mg", "2d", "1/3", "2/3", 0.357], ["Bi", "2d", "1/3", "2/3", 0.7609]], "relaxed_in": "r²SCAN+rVV10", "starting_structure": "a calculated one from the Alexandria database"}, "ground_state": {"method": "r²SCAN+rVV10", "program": "our DFT code", "energy_above_hull_meV_per_atom": 99, "magnetic_order": "none"}, "notes_on_the_results": {"notes": ["Part of Y 4d lies far down, among the s bands, which pull its lower mark down to −8.1 eV, so that isn't given as a value.", "Within 1.5 eV of the Fermi level the density of states, per eV and atom and averaged over about 0.1 eV, is highest (1.35) at +1.35 eV. Unaveraged, it is under 0.002, as in a gap or a very light band, from about −1.04 to −0.84 eV."]}, "run_times": {"this_property": ["Our DFT code, r²SCAN+rVV10 single point with density of states (5 atoms, 405 k-points, 2,304-point k-mesh for the density of states): 13 s on 16 vCPUs (Intel Xeon)."]}}